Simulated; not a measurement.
{"material": "Pd(111) on In₂O₃(11−20) (corundum structure)", "family": "metal films on oxides and halides", "design": {"metal": "Pd(111)", "substrate": "rh-In2O3(11-20)"}, "interface": "Pd(111) on In₂O₃(11−20) (corundum structure)", "metal_structure": "fcc", "model": "A clean film on a clean face, at 0 K. It is strained to a common cell with at least six of its atoms to a layer, and never to a smaller one or a multiple of that, even where the two lattices match, so it usually meets the face at many different sites. The work of adhesion is the work to part them, or twice the metal's surface energy if that is less. The contact angle follows from it by the Young–Dupré equation.", "method": "r²SCAN+rVV10 with PAW at 450 eV, in the DFT code. The learned potential PET-MAD searched for the face's reconstruction and the film's placing, and DFT relaxed the lowest that it found, with the ceramic's lower half held and the film's outer layers rigid. There is no dipole correction. Each material's crystal and surface energy, and an insulator's band edges, were calculated once beforehand, and aren't among this design's timed runs.", "check_against_measurements": {"summary": "The work of adhesion was compared with published wetting, mostly read at second hand (Harding 1970, Ogino 1973, Li 1992, Gladkikh 2015, and others). Nearly all is of liquid drops, whose works were divided by 0.78, the median ratio of the liquids' measured tensions to the calculated surface energies. On 46 pairs, changes were 0.73 J/m² off, against 0.84 for predicting none, but changes of substrate alone were no better than predicting none, and Fe, Co and Ni on silica came out about 1 J/m² too low. So the least change is supported only for a change of metal. A single contact angle, fitted to all pairs, does better, at 0.60. Pairs that reacted in the laboratory were left out, though some are allowed here, such as Ti on MgO. The angle was not scored, and the height and the barrier are unchecked. Three pairs that were found later, on Y₂O₃ and BaTiO₃, were missed by 0.4 to 0.6 J/m², and leave those figures nearly as they are. Only 16 of the listed crystals were compared, so the rest are unchecked, as are films of Sb, Bi and compounds.", "properties": {"work of adhesion": {"bar": "missed, with an error in a change of 0.73 J/m² where at most 0.45 was allowed, and 73% of signs right where 80% were needed", "least_change_taken_as_resolved": "0.8 J/m²"}}, "failed": {"a work of adhesion's change between two substrates": "an error in a change of 0.68 J/m², against a bar of 0.45 and 0.60 for predicting no change"}}, "warnings": ["A barrier below about 1 eV may be no barrier at all, since r²SCAN's Fermi level stops near its own conduction edge, which lies up to 0.8 eV below HSE06's."], "work_of_adhesion_J_per_m2": 1.59, "work_to_part_J_per_m2": 1.59, "work_to_part_before_sides_relax_J_per_m2": 1.89, "work_to_part_by_PET_MAD_J_per_m2": 1.2, "contact_angle_degrees": 99, "metal_surface_energy_J_per_m2": 1.89, "ceramic_surface_energy_mean_of_both_faces_J_per_m2": 1.7, "first_layer_above_highest_ceramic_atom_angstrom": 1.93, "first_layer_to_nearest_ceramic_atom": {"Pd–O": {"least_angstrom": 2.06, "mean_angstrom": 2.66}, "Pd–In": {"least_angstrom": 2.68, "mean_angstrom": 3.01}}, "in_the_top_angstrom_of_a_cell_of_the_bare_face": "3 O and 4 In", "area_angstrom2": 92.0, "film_principal_strains": [0.0428, -0.0396], "angle_as_laid_between_film_shortest_in_plane_bond_and_face_shortest_repeat_degrees": 25.4, "k_mesh": [3, 3, 1], "electron_barrier_with_HSE06_edges_eV": 0.05, "ceramic_HSE06_gap_on_its_mesh_eV": 2.8, "barrier_range_over_the_middle_atoms_eV": 0.71, "barrier_definition": "The bulk's HSE06 conduction edge, lined up on the electrostatic potential at the slab's middle atoms, less the slab's r²SCAN+rVV10 Fermi level. The range is the span of those atoms' line-ups. That span is between single sites of a thin, relaxed slab, and isn't the mean's error. In 173 test designs the innermost atoms alone moved the mean by at most about 0.25 eV.", "bulk_HSE06_and_r2SCAN_edges_seconds_on_16_CPUs": 55, "structure_relaxed_by_PET_MAD": {"cell_angstrom": [[-7.578, 5.765, 0.0], [-8.373, -5.765, 0.0], [0.0, 0.0, 27.011]], "elements": ["O", "O", "O", "O", "O", "O", "In", "In", "In", "In", "In", "In", "In", "In", "O", "O", "O", "O", "O", "O", "O", "O", "O", "O", "O", "O", "In", "In", "In", "In", "In", "In", "In", "In", "O", "O", "O", "O", "O", "O", "O", "O", "O", "O", "O", "O", "In", "In", "In", "In", "In", "In", "In", "In", "O", "O", "O", "O", "O", "O", "Pd", "Pd", "Pd", "Pd", "Pd", "Pd", "Pd", "Pd", "Pd", "Pd", "Pd", "Pd", "Pd", "Pd", "Pd", "Pd", "Pd", "Pd", "Pd", "Pd", "Pd", "Pd", "Pd", "Pd", "Pd", "Pd", "Pd", "Pd", "Pd", "Pd", "Pd", "Pd", "Pd", "Pd", "Pd", "Pd", "Pd", "Pd", "Pd", "Pd", "Pd", "Pd", "Pd", "Pd", "Pd", "Pd", "Pd", "Pd", "Pd", "Pd", "Pd", "Pd", "Pd", "Pd", "Pd", "Pd"], "positions_angstrom": [[-3.057, -0.058, 5.5], [-11.032, -0.058, 5.5], [-4.689, 2.638, 5.596], [-5.086, -3.127, 5.596], [-7.332, 3.884, 5.654], [-7.729, -1.881, 5.654], [-2.963, 1.767, 6.477], [-10.938, 1.767, 6.477], [-9.262, -0.846, 6.415], [-1.286, -0.846, 6.415], [-12.759, -1.184, 6.22], [-4.784, -1.184, 6.22], [-6.691, 2.103, 6.447], [-7.089, -3.662, 6.447], [-11.034, -2.055, 7.247], [-3.059, -2.055, 7.247], [-9.149, -4.437, 6.888], [-8.752, 1.328, 6.888], [-5.852, 0.238, 7.271], [-13.828, 0.238, 7.271], [-5.773, 2.942, 8.182], [-6.17, -2.822, 8.182], [-8.871, -0.872, 8.562], [-8.474, 4.892, 8.562], [-3.111, 0.86, 8.458], [-11.086, 0.86, 8.458], [-6.526, 4.527, 9.194], [-6.923, -1.238, 9.194], [-5.04, 1.238, 9.194], [-13.016, 1.238, 9.194], [-9.425, -4.527, 9.194], [-9.028, 1.238, 9.194], [-10.911, -1.238, 9.194], [-2.935, -1.238, 9.194], [-7.077, 0.9, 9.842], [-7.467, -4.888, 9.908], [-12.849, -0.9, 9.969], [-4.868, -0.893, 9.979], [-10.097, -2.898, 10.251], [-9.726, 2.842, 10.308], [-2.022, -0.15, 10.99], [-10.035, -0.142, 10.992], [-4.864, 1.935, 11.171], [-12.811, 1.926, 11.214], [-6.796, 4.383, 11.477], [-7.221, -1.33, 11.433], [-3.097, 1.066, 12.233], [-10.933, 1.236, 12.223], [-9.251, -1.916, 11.965], [-8.826, 3.842, 12.013], [-13.086, -1.906, 11.899], [-5.19, -1.879, 11.904], [-6.725, 0.84, 11.928], [-14.606, 0.778, 12.026], [-11.241, -2.656, 12.722], [-10.888, 3.351, 12.757], [-8.599, -3.819, 12.672], [-8.402, 1.779, 12.664], [-4.969, 0.01, 12.805], [-12.72, -0.073, 12.819], [-13.398, 1.902, 14.778], [-16.18, 2.248, 14.7], [-18.054, 0.233, 14.682], [-11.463, 3.874, 14.77], [-17.139, 4.742, 14.645], [-19.026, 2.74, 14.767], [-20.89, 0.591, 14.796], [-14.377, 4.338, 14.712], [-20.047, 5.197, 14.818], [-21.835, 3.092, 14.66], [-15.391, 6.844, 14.639], [-15.232, -0.206, 14.741], [-24.619, 3.565, 14.805], [-18.148, 7.166, 14.882], [-11.886, 2.329, 17.064], [-14.724, 2.772, 17.006], [-16.557, 0.692, 17.011], [-18.395, -1.342, 17.04], [-15.666, 5.258, 16.963], [-17.486, 3.166, 16.995], [-19.37, 1.132, 16.989], [-12.834, 4.786, 17.005], [-18.482, 5.606, 17.041], [-20.348, 3.585, 17.008], [-22.19, 1.507, 16.973], [-21.329, 6.06, 17.056], [-23.136, 3.988, 17.031], [-16.62, 7.712, 17.066], [-10.371, 2.825, 19.264], [-13.191, 3.236, 19.264], [-15.042, 1.178, 19.264], [-16.893, -0.881, 19.264], [-14.16, 5.707, 19.264], [-16.011, 3.648, 19.264], [-17.862, 1.59, 19.264], [-19.713, -0.469, 19.264], [-16.98, 6.119, 19.264], [-18.831, 4.06, 19.264], [-20.682, 2.001, 19.264], [-19.8, 6.531, 19.264], [-21.651, 4.472, 19.264], [-23.502, 2.413, 19.264], [-13.485, 1.727, 21.511], [-16.305, 2.138, 21.511], [-18.156, 0.08, 21.511], [-11.634, 3.786, 21.511], [-17.274, 4.609, 21.511], [-19.125, 2.55, 21.511], [-20.976, 0.492, 21.511], [-14.454, 4.197, 21.511], [-20.094, 5.021, 21.511], [-21.945, 2.962, 21.511], [-15.423, 6.668, 21.511], [-15.336, -0.332, 21.511], [-24.765, 3.374, 21.511], [-18.243, 7.08, 21.511]]}, "structure_relaxed_by_DFT": {"cell_angstrom": [[-7.578, 5.765, 0.0], [-8.373, -5.765, 0.0], [0.0, 0.0, 27.011]], "elements": ["O", "O", "O", "O", "O", "O", "In", "In", "In", "In", "In", "In", "In", "In", "O", "O", "O", "O", "O", "O", "O", "O", "O", "O", "O", "O", "In", "In", "In", "In", "In", "In", "In", "In", "O", "O", "O", "O", "O", "O", "O", "O", "O", "O", "O", "O", "In", "In", "In", "In", "In", "In", "In", "In", "O", "O", "O", "O", "O", "O", "Pd", "Pd", "Pd", "Pd", "Pd", "Pd", "Pd", "Pd", "Pd", "Pd", "Pd", "Pd", "Pd", "Pd", "Pd", "Pd", "Pd", "Pd", "Pd", "Pd", "Pd", "Pd", "Pd", "Pd", "Pd", "Pd", "Pd", "Pd", "Pd", "Pd", "Pd", "Pd", "Pd", "Pd", "Pd", "Pd", "Pd", "Pd", "Pd", "Pd", "Pd", "Pd", "Pd", "Pd", "Pd", "Pd", "Pd", "Pd", "Pd", "Pd", "Pd", "Pd", "Pd", "Pd", "Pd", "Pd"], "positions_angstrom": [[-3.057, -0.058, 5.5], [-11.032, -0.058, 5.5], [-4.689, 2.638, 5.596], [-5.086, -3.127, 5.596], [-7.332, 3.884, 5.654], [-7.729, -1.881, 5.654], [-2.963, 1.767, 6.477], [-10.938, 1.767, 6.477], [-9.262, -0.846, 6.415], [-1.286, -0.846, 6.415], [-12.759, -1.184, 6.22], [-4.784, -1.184, 6.22], [-6.691, 2.103, 6.447], [-7.089, -3.662, 6.447], [-11.034, -2.055, 7.247], [-3.059, -2.055, 7.247], [-9.149, -4.437, 6.888], [-8.752, 1.328, 6.888], [-5.852, 0.238, 7.271], [-13.828, 0.238, 7.271], [-5.773, 2.942, 8.182], [-6.17, -2.822, 8.182], [-8.871, -0.872, 8.562], [-8.474, 4.892, 8.562], [-3.111, 0.86, 8.458], [-11.086, 0.86, 8.458], [-6.526, 4.527, 9.194], [-6.923, -1.238, 9.194], [-5.04, 1.238, 9.194], [-13.016, 1.238, 9.194], [-9.425, -4.527, 9.194], [-9.028, 1.238, 9.194], [-10.911, -1.238, 9.194], [-2.935, -1.238, 9.194], [-7.075, 0.908, 9.828], [-7.464, -4.882, 9.893], [-12.848, -0.907, 9.952], [-4.871, -0.897, 9.965], [-10.08, -2.887, 10.226], [-9.718, 2.852, 10.285], [-2.03, -0.129, 10.97], [-10.026, -0.131, 10.96], [-4.856, 1.93, 11.162], [-12.802, 1.932, 11.185], [-6.8, 4.382, 11.44], [-7.23, -1.329, 11.406], [-3.11, 1.06, 12.249], [-10.915, 1.249, 12.199], [-9.253, -1.907, 11.956], [-8.828, 3.869, 12.008], [-13.099, -1.908, 11.897], [-5.211, -1.887, 11.902], [-6.745, 0.849, 11.921], [-14.602, 0.787, 12.016], [-11.238, -2.637, 12.686], [-10.886, 3.364, 12.71], [-8.603, -3.811, 12.638], [-8.437, 1.791, 12.622], [-4.998, 0.001, 12.79], [-12.708, -0.058, 12.775], [-13.362, 1.93, 14.73], [-16.156, 2.271, 14.677], [-18.024, 0.244, 14.664], [-11.443, 3.898, 14.737], [-17.124, 4.758, 14.636], [-19.011, 2.739, 14.733], [-20.861, 0.612, 14.778], [-14.359, 4.36, 14.696], [-20.013, 5.209, 14.775], [-21.804, 3.112, 14.638], [-15.361, 6.864, 14.634], [-15.206, -0.186, 14.712], [-24.594, 3.579, 14.773], [-18.115, 7.185, 14.851], [-11.883, 2.331, 17.02], [-14.719, 2.777, 16.966], [-16.55, 0.694, 16.979], [-18.395, -1.344, 16.999], [-15.654, 5.263, 16.942], [-17.485, 3.172, 16.957], [-19.363, 1.13, 16.958], [-12.825, 4.789, 16.971], [-18.475, 5.616, 17.002], [-20.333, 3.594, 16.971], [-22.181, 1.52, 16.945], [-21.322, 6.072, 17.005], [-23.12, 4.0, 16.991], [-16.607, 7.727, 17.022], [-10.387, 2.818, 19.215], [-13.207, 3.23, 19.215], [-15.058, 1.171, 19.215], [-16.909, -0.888, 19.215], [-14.176, 5.7, 19.215], [-16.027, 3.642, 19.215], [-17.878, 1.583, 19.215], [-19.729, -0.476, 19.215], [-16.996, 6.112, 19.215], [-18.847, 4.053, 19.215], [-20.698, 1.995, 19.215], [-19.816, 6.524, 19.215], [-21.667, 4.465, 19.215], [-23.518, 2.406, 19.215], [-13.501, 1.72, 21.461], [-16.321, 2.132, 21.461], [-18.172, 0.073, 21.461], [-11.65, 3.779, 21.461], [-17.29, 4.602, 21.461], [-19.141, 2.544, 21.461], [-20.992, 0.485, 21.461], [-14.47, 4.191, 21.461], [-20.11, 5.014, 21.461], [-21.961, 2.955, 21.461], [-15.439, 6.661, 21.461], [-15.352, -0.339, 21.461], [-24.781, 3.367, 21.461], [-18.259, 7.073, 21.461]]}, "run_times": ["search of a film's placings with PET-MAD (116 atoms): 64 s on 16 vCPUs (AMD EPYC).", "r²SCAN+rVV10 relaxation of a slab, 5 runs (56 to 116 atoms): 27 to 235 s each on 16 vCPUs (AMD EPYC, Intel Xeon).", "r²SCAN+rVV10 levels of a slab (116 atoms): 125 s on 16 vCPUs (Intel Xeon)."]}